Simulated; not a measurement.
{"formula": "La2ScAlO6", "space_group": "P2_1/c", "property": "point defect", "of": {"defect": "Al on Sc's site"}, "method": {"name": "HSE06 supercell at one k-point, with the atoms held where r²SCAN left them after a search in PBEsol, and corrected for its size", "program": "VASP 6.6.1, with our DFT code for the band gap and the permittivities, and pydefect 0.10.1 for the correction", "known_error": "This sort of defect wasn't checked systematically, but donors' levels deeper than 0.1 eV were 0.3 eV from measured ones on average, and anion vacancies' 0.5 eV; it binds localised holes less deeply than our study in r²SCAN, by up to 2 eV in the widest gaps."}, "notes": ["Charges from +2 to −2 were calculated, in a supercell of 80 atoms whose images lie 11.1 Å apart. There, at one mean-value k-point, away from Γ, VASP relaxed 16 defect structures with PBEsol, and then, with r²SCAN, the best at each charge that the defect held. A relaxation stops, often at its first step in the second functional, once it is predicted to gain under 4 meV more in the first or 8 meV in the second, and that gain is counted. One that runs out of steps may have up to 50 meV left. The size correction (after Kumagai and Oba) uses a static permittivity of 26 to 30 by axis.", "An electron that might trap itself beside it wasn't sought. This Al has no valence electron left to give once the defect's charge is 0, so at +2 the further holes are on the host's atoms. Only the nearest neighbours are listed, so longer bonds may be left out.", "The remaining notes are on the crystal's structure and ground state.", "The gap in r²SCAN is typically 20 to 30% too narrow, by our tests."], "caution": "Some of these results are doubtful; see the notes after them.", "structure": {"cell": {"a": 5.555, "b": 5.548, "c": 9.593, "beta": 125.12}, "sites": [["La", "4e", 0.257, 0.0227, 0.7509], ["Sc", "2a", 0, 0, 0], ["Al", "2d", 0.5, 0, 0.5], ["O", "4e", 0.1869, 0.0118, 0.2605], ["O", "4e", 0.2743, 0.7136, 0.0391], ["O", "4e", 0.3273, 0.2322, 0.0394]], "relaxed_in": "r²SCAN", "starting_structure": "a calculated one from the Alexandria database"}, "values": {"host_band_gap_eV": 5.91, "stable_charges": [2, 0], "transition_levels": [{"charges": "+2/0", "above_valence_band_eV": 0.51, "below_conduction_band_eV": 5.4}]}, "ground_state": {"method": "r²SCAN", "program": "our DFT code", "energy_above_hull_meV_per_atom": 17, "magnetic_order": "none"}, "notes_on_the_results": {"notes": ["VASP then ran HSE06 on three of the defect's structures and on the perfect cell, with the atoms held. Those are the states that were stable in r²SCAN or might become so, and the hybrid hasn't tested any other charge. The valence-band top is the perfect cell's highest level, moved by r²SCAN's step from its k-point to the true top, and the gap of 5.9 eV is HSE06's by our DFT code.", "As the Fermi level rises through the gap, the defect's charge goes from +2 to 0. (+2/0) lies 0.51 eV above the valence-band top and 5.40 eV below the conduction-band bottom. It takes more than one electron at once (negative U), and there the charge +1 lies 0.32 eV higher. No negative state was found to be stable in the gap.", "Counting from the valence-band top, the study from r²SCAN's energies, in the same gap, has (+2/+1) at 0.36 eV; (+1/0) at 0.50 eV. That study's energy at a charge of +1 isn't plain r²SCAN's, whose self-interaction tends to spread a carrier. The trapped hole's energy is taken from its orbital, as calculated in the same structure without that carrier.", "At a charge of 0, it has 6 O at 1.96 Å, where Sc had 6 O at 2.08 Å. At a charge of +2, it has 6 O at 1.80 to 1.99 Å, where Sc had 6 O at 2.08 Å, and lies 0.3 Å off the site, and one O atom has moved 0.9 Å off its site, and two O have formed a bond of 1.55 Å.", "At a charge of +2, HSE06 leaves a force of 0.9 eV/Å, net of any in the perfect cell, on an atom, so that state might gain up to some tenths of an eV by relaxing. With self-interaction taken out, the study in r²SCAN traps a hole 0.50 eV from the valence-band top, at a charge of +1. Methods can differ by half an eV or more on such a carrier, even on one structure.", "Much of the conduction-band bottom lies on La, whose 4f levels r²SCAN misplaces, so the defect's levels are less sure than usual.", "In the study in r²SCAN, the last hole at a charge of +2 is bound hardly more deeply, if at all, than one that traps itself in the perfect crystal, which gains at least 0.32 eV with its self-interaction avoided. So it may belong or pass to the host, and that charge may not be stable. HSE06 often makes so wide a gap too narrow, by a few tenths of an eV or, in the widest, by over 2 eV, so levels may lie further from one edge or both than is given, and one just inside the true gap may be missed."]}, "run_times": {"this_property": ["Our DFT code, r²SCAN single point (20 atoms, 36 k-points): 9 s on 4 vCPUs (Intel Xeon).", "Our DFT code, HSE06 single point with band energies (20 atoms, 24 k-points, bands at 4 k-points): 1.7 min on 16 vCPUs (AMD EPYC).", "Our DFT code, r²SCAN single point with band energies (20 atoms, 72 k-points, bands at 4 k-points): 17 s on 4 vCPUs (Intel Xeon).", "Our DFT code, r²SCAN DFPT Γ-point phonons, permittivity and Born charges with their ground state (20 atoms, 36 k-points, further k-points of its own for the field's response): 44 s on 16 vCPUs (AMD EPYC).", "pydefect, finite-size charge corrections, 20 runs: 2 to 5 s each on 4 vCPUs, summing to 55 s.", "Its runs, timed or not, include those on the perfect crystal, and the semilocal search for the defect's structures."]}}